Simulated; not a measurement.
{"formula": "Li2FeBr4", "space_group": "Cmmm", "property": "surface energy and band edges", "of": {"face": "(1 1 0)", "termination": "half a plane of Li, with 2 Br at 1.66 Å beneath it as cut"}, "method": {"name": "r²SCAN+U (U = 2.5 eV on Fe) on a slab", "program": "dft", "known_error": "Magnets with a gap are untested, and on ten faces of other crystals ionisation energies were on average 0.8 eV too low in r²SCAN and 0.4 eV off in HSE06, and up to 1.7 and 1.1 too low. No slab in those tests had a U."}, "notes": ["The slab was started in the crystal's magnetic order, and no other was tried at the face.", "The band edges are the crystal's own, and leave out the face's states in the gap.", "The moments are sizes, for each element's outermost atoms, however deep those lie. Each is within a sphere whose radius is about 0.4 of its atom's shortest bond, so a change in that bond at the face changes the value by that alone.", "The cut leaves half of one plane on each side, and a face that ends in a whole plane can have very different values.", "The cut breaks 11.6 Li–Br (2.71 to 2.76 Å) bonds per nm², for the two new faces together.", "The slab is bare and stoichiometric. A learned potential (PET-OMat) chose its cut and starting positions, from which r²SCAN+U relaxed it, with its middle held. A reconstruction may have been missed.", "The remaining notes are on the crystal's structure and ground state.", "In our tests on five chlorides and bromides, the gap in r²SCAN with a U was up to 1.5 eV too narrow.", "r²SCAN+U can choose the wrong magnetic order, or give one to a crystal that really has none."], "caution": "Some of these results are doubtful; see the notes after them.", "values": {"surface_energy_J_per_m2": 0.18, "ionisation_energy_eV": 5.84, "electron_affinity_eV": 2.5, "gap_at_face_eV": 3.07, "empty_surface_states_below_conduction_bottom_eV": 0.26, "tensile_surface_stress_averaged_over_directions_N_per_m": -0.1, "outer_atoms_move_out_from_slab_middle_A": {"Li": -0.68}, "moment_within_spheres_of_topmost_atoms_μB": {"Fe": 3.65}, "their_moment_within_spheres_in_the_crystal_μB": {"Fe": 3.64}}, "structure": {"cell": {"a": 7.832, "b": 10.814, "c": 3.877}, "sites": [["Li", "4e", 0.25, 0.25, 0], ["Fe", "2c", 0.5, 0, 0.5], ["Br", "4g", 0.2649, 0, 0], ["Br", "4j", 0, 0.2579, 0.5]], "relaxed_in": "r²SCAN+U (U = 2.5 eV on Fe)", "starting_structure": "a calculated one from the Materials Project", "slab": {"atoms": 84, "thickness_A": 19.0, "surface_cell": {"a": 7.75, "b": 13.35, "gamma": 90.0}}}, "ground_state": {"method": "r²SCAN+U", "program": "dft", "energy_above_hull_meV_per_atom": 2, "magnetic_order": "antiferromagnetic"}, "notes_on_the_results": {"notes": ["A calculation of the band edges in HSE06 failed.", "In the slab's middle, the orbitals that have a U started from the crystal's own filling. Near its faces they went on from a thinner slab's, which had started from that too. The free atoms were slightly shaken. Some or all of the outer Fe ions ended in another filling than the crystal's. The outer ions' other fillings weren't searched, and one may lie lower."]}, "run_times": {"this_property": ["The learned potential PET-OMat, first guess at the structure, which DFT may not use (14 atoms): 11 s on 4 vCPUs (AMD EPYC).", "The learned potential PET-OMat, screening and relaxations of candidate slabs, 3 runs (at most 96 atoms): from 43 s (1 face) to 6.5 min (13 faces) on 16 vCPUs (AMD EPYC), summing to 8.2 min.", "r²SCAN+U relaxation in a fixed cell, 9 runs (spin-polarised): from 38 s (14 atoms, 36 k-points, 4 steps) to 18 min (84 atoms, 4 k-points, cell with vacuum, 4 steps) on 16 vCPUs (AMD EPYC), summing to 55 min.", "r²SCAN+U single point (14 atoms, 36 k-points, spin-polarised): 18 s on 4 vCPUs (AMD EPYC).", "r²SCAN+U single point, 11 runs (spin-polarised): from 11 s (28 atoms, 24 k-points) to 2.4 min (84 atoms, 6 k-points, cell with vacuum) on 16 vCPUs (AMD EPYC), summing to 10 min.", "r²SCAN+U single point with band energies, 3 runs (spin-polarised, cell with vacuum): from 4.4 min (56 atoms, 12 k-points, bands at 26 k-points) to 5.4 min (84 atoms, 6 k-points, bands at 17 k-points) on 16 vCPUs (AMD EPYC), summing to 14 min.", "r²SCAN+U single point with band energies, 2 runs (14 atoms, bands at 1 k-point, spin-polarised): 13 s (20 k-points) and 20 s (30 k-points) on 4 vCPUs (AMD EPYC).", "HSE06 single point with band energies, 2 runs (14 atoms, 20 k-points, bands at 8 k-points, spin-polarised): 19 to 26 s each on 16 vCPUs (AMD EPYC).", "PBEsol+U single point, 2 runs (14 atoms, 8 k-points, spin-polarised): 6 s each on 4 vCPUs (AMD EPYC).", "PBEsol+U search for the lowest filling of the orbitals (14 atoms, 8 k-points, spin-polarised, light settings): 85 s on 4 vCPUs (AMD EPYC).", "HSE06 single point, with its SCF unconverged, 2 runs (56 atoms, 4 k-points, spin-polarised, cell with vacuum): 7.3 to 12 min each on 32 vCPUs (AMD EPYC).", "HSE06 single point, with its SCF unconverged, 4 runs (spin-polarised, cell with vacuum): from 2.1 min (28 atoms, 4 k-points) to 14 min (56 atoms, 2 k-points) on 16 vCPUs (AMD EPYC), summing to 30 min.", "Together these used 42 vCPU-hours.", "These runs were for 3 cuts of its faces together."]}}